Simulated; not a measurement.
{"formula": "Y2BiSb", "space_group": "R-3m", "property": "surface energy and work function", "of": {"face": "(1 0 -1 1)", "termination": "half a plane of Bi, with Y at 0.93 Å beneath it as cut"}, "method": {"name": "r²SCAN+rVV10 on a slab", "program": "dft", "known_error": "In our r²SCAN tests, work functions were 0.2 eV too low on average and up to 0.7 (37 faces of 16 crystals), and five elements' mean surface energies within 21% of measurement; compounds' are untested."}, "notes": ["The surface stress is rough: in our test on one face of a metal, it went from 0.8 to 1.9 N/m with the mesh and the thickness.", "The cut leaves half of one plane on each side, and a face that ends in a whole plane can have very different values.", "The cut breaks 9.3 Y–Bi (3.14 Å) and 6.2 Y–Sb (3.10 Å) bonds per nm², for the two new faces together.", "The slab is bare and stoichiometric. A learned potential (PET-OMat) chose its cut and starting positions, from which r²SCAN+rVV10 relaxed it. A reconstruction may have been missed, and no other thickness was tried.", "The values leave out spin–orbit coupling."], "values": {"surface_energy_J_per_m2": 1.21, "work_function_eV": 4.49, "tensile_surface_stress_averaged_over_directions_N_per_m": 0.1, "outer_atoms_move_out_from_slab_middle_A": {"Bi": 0.11}}, "structure": {"cell": {"a": 4.409, "c": 21.614}, "sites": [["Y", "6c", 0, 0, 0.2483], ["Bi", "3a", 0, 0, 0], ["Sb", "3b", 0, 0, 0.5]], "relaxed_in": "r²SCAN+rVV10", "starting_structure": "a calculated one from the Alexandria database", "slab": {"atoms": 32, "thickness_A": 15.0, "surface_cell": {"a": 7.64, "b": 8.82, "gamma": 73.2}}}, "ground_state": {"method": "r²SCAN+rVV10", "program": "dft", "energy_above_hull_meV_per_atom": 1, "magnetic_order": "none"}, "notes_on_the_results": {"notes": ["Another cut of this face gives 1.22 J/m²."]}, "run_times": {"this_property": ["The learned potential PET-OMat, first guess at the structure, which DFT may not use (4 atoms): 14 s on 4 vCPUs (AMD EPYC).", "The learned potential PET-OMat, screening and relaxations of candidate slabs, 3 runs (at most 112 atoms): from 24 s (1 face) to 67 s (13 faces) on 16 vCPUs (Intel Xeon), summing to 2.0 min.", "r²SCAN+rVV10 relaxation in a fixed cell, 4 runs (cell with vacuum, 5 steps): from 35 s (16 atoms, 45 k-points) to 1.9 min (32 atoms, 25 k-points) on 16 vCPUs (Intel Xeon), summing to 4.6 min.", "r²SCAN+rVV10 single point, 6 runs: from 25 s (16 atoms, 104 k-points, cell with vacuum) to 2.8 min (32 atoms, 56 k-points, cell with vacuum) on 16 vCPUs (Intel Xeon), summing to 8.2 min.", "r²SCAN+rVV10 single point (4 atoms, 1,911 k-points): 77 s on 4 vCPUs (Intel Xeon).", "Together these used 4.1 vCPU-hours.", "These runs were for 4 cuts of its faces together."]}}